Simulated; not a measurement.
{"formula": "Ta5W5Mo2", "space_group": "C2/m", "property": "optical response and colour of a metal", "method": {"name": "r²SCAN", "program": "dft", "known_error": "In our tests on 21 metals, its reflectance near 633 nm missed the measured one by 4 percentage points in the median, but by 19 to 28 in copper, TiN and AuAl₂, and in an earlier test by 38 in VN."}, "notes": ["The spectrum is that of independent particles, without local fields or spin–orbit coupling. The free electrons' damping isn't calculated, but taken as 0.1 eV. The transitions between bands are smeared by 0.1 eV, and their lifetimes, which would smooth peaks and dips, are left out.", "A reflectance is a flat surface's at normal incidence, and the colour is that of its mirror reflection in daylight. They and ε are means over polarisations. The film is free-standing and has that mean ε, and the sunlight is AM1.5G. The sphere is far smaller than the wavelength, and a value for a range is a mean over photon energy.", "The lowest plasmon is taken as the first energy at which ε₁ rises through zero with an ε₂ under 2, or under 5 if that zero is sharp."], "structure": {"cell": {"a": 9.671, "b": 4.529, "c": 9.641, "beta": 109.37}, "sites": [["Ta", "2a", 0, 0, 0], ["Ta", "4i", 0.1628, 0, 0.5025], ["Ta", "4i", 0.2547, 0, 0.2507], ["W", "2d", 0, 0.5, 0.5], ["W", "4i", 0.3303, 0, 0.9948], ["W", "4i", 0.4206, 0, 0.7522], ["Mo", "4i", 0.0821, 0, 0.7539]], "relaxed_in": "r²SCAN", "starting_structure": "a calculated one from the Alexandria database"}, "values": {"unscreened_plasma_energy_of_free_electrons_eV": 6.0, "least_unscreened_plasma_energy_over_polarisations_eV": 5.75, "polarisation_of_plasmon_and_onset": "none, as they are those of the mean ε", "lowest_plasmon_eV": null, "interband_onset_eV": null, "reflectance_percent": {"450 nm": 52, "550 nm": 53, "633 nm": 57, "650 nm": 58}, "permittivity_at_633_nm": {"ε1": -1.9, "ε2": 23}, "interband_ε2": {"0.5 eV": 65, "0.75 eV": 57, "1 eV": 36, "1.25 eV": 31, "1.5 eV": 27, "2 eV": 22, "3 eV": 21, "5 eV": 18}, "plasmonic_quality_−ε1/ε2_at_633_nm": 0.08, "colour_CIELAB": {"L*": 78, "a*": 2, "b*": 2, "C*": 3}, "sunlight_absorbed_by_an_opaque_piece_percent": 36, "daylight_through_a_10_nm_film_percent": 21, "width_of_hyperbolic_range_eV": 0.0, "absorption_of_a_small_sphere_in_water_um2_per_um3": {"400 to 700 nm": 12, "700 to 1350 nm": 4.4}, "mean_interband_ε2_from_800_to_2500_nm": 42}, "ground_state": {"method": "r²SCAN", "program": "dft", "energy_above_hull_meV_per_atom": 28, "magnetic_order": "none"}, "notes_on_the_results": {"notes": ["The free electrons' plasma energy is 6.00 eV (6.3 along b, 5.9 at 40° from a and 5.7 at 20° from c). The mean ε₁ first rises through zero at 2.13 eV, but with an ε₂ of 21 that is too damped to count as a plasmon. The mean ε has no plasmon up to 24 eV.", "Up to 8 eV, the mean ε₂ of the transitions between bands has a local peak of 19 at 5.3 eV. It is already over 1 at 0.3 eV, the lowest energy that is looked at, so no onset is given.", "The absorption of a small sphere of it in water has no strong, clear peak between 0.5 and 5 eV, but rises to 28 μm² per μm³ by 5 eV. The sphere's plasmon needs ε₁ near −3.5 and a small ε₂.", "From 3.58 eV to 4.40 eV, ε₁ is negative for one polarisation and positive for another, and that is the widest of several such stretches. But to count as hyperbolic it has to be larger in size than ε₂ in both, and no such range is 0.05 eV wide. Within that stretch it comes nearest at 4.08 eV, where ε is −0.43 + 17i at 53° from c and 1.1 + 16i at 33° from a."]}, "run_times": {"this_property": ["r²SCAN single point with independent-particle optics (12 atoms, 300 k-points, 204 bands, k·p interpolation between the k-points): 82 s on 16 vCPUs (AMD EPYC)."]}}